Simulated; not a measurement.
{"formula": "Li2InAlF6", "space_group": "Imm2", "property": "relaxed structure and formation energy", "method": {"name": "r²SCAN", "program": "dft", "known_error": "On oxides and halides in our tests, it missed measured formation enthalpies by 0.07 eV per atom and volumes by 1% on average. Its competing phases and elements may have used any of our builds. Put on one zero, their energies agreed within 0.13 meV per atom in nine of ten, but about one magnetic run in fifty ended in another state."}, "notes": ["A learned potential took the relaxation's first steps, and DFT finished it. No distortion of lower symmetry was looked for, except any that an order of spins or orbitals brings, so the crystal may be unstable against one.", "The hull is built from a list of measured and predicted phases of these elements, in the same method. Most of those were relaxed by a learned potential and then loosely by DFT, which in a few left the potential's cell as it was.", "A label such as F1 counts that element's sites, in the structure's order.", "The formation energy is relative to bcc Li, tetragonal In, fcc Al and F₂ molecules.", "Our list of phases has no other structure of this formula, so none was compared.", "The gap of a halide in r²SCAN is typically 25 to 35% too narrow, by our tests."], "structure": {"cell": {"a": 5.709, "b": 7.232, "c": 6.218}, "sites": [["Li", "4d", 0, 0.3041, 0], ["In", "2a", 0, 0, 0.407], ["Al", "2b", 0, 0.5, 0.5], ["F", "2b", 0, 0.5, 0.2091], ["F", "2b", 0, 0.5, 0.7957], ["F", "8e", 0.2243, 0.3228, 0.506]], "relaxed_in": "r²SCAN", "before_relaxation": {"source": "a calculated one from the Alexandria database", "space_group": "Imm2", "cell": {"a": 5.802, "b": 7.358, "c": 6.327}, "sites": [["Li", "4d", 0, 0.3037, 0], ["In", "2a", 0, 0, 0.408], ["Al", "2b", 0, 0.5, 0.5], ["F", "2b", 0, 0.5, 0.2102], ["F", "2b", 0, 0.5, 0.7952], ["F", "8e", 0.223, 0.3237, 0.506]]}}, "values": {"formation_energy_eV_per_atom": -3.152, "energy_above_hull_meV_per_atom": 57, "cohesive_energy_eV_per_atom": 4.59, "band_gap_eV": 4.29, "gap_is_direct": false, "least_direct_gap_eV": 4.58, "density_g_per_cm3": 3.49, "volume_Å3_per_atom": 12.84, "magnetic_order": "none", "dimensions_of_bonding": 3, "is_polar": true, "nearest_neighbours_Å": {"Al–F": 1.81, "Li–F": 1.82, "In–F": 2.73}, "neighbours": {"Li": "4 F (2 at 1.82, 1 at 1.90 and 1 at 1.92 Å) [LiF₄, with angles of 84, 111, 113 and 119°]", "In": "10 F (4 at 2.73, 2 at 2.94 and 4 at 3.22 Å) [2 more F at 3.42 Å]", "Al": "6 F (5 at 1.81 and 1 at 1.84 Å) [AlF₆ octahedron]", "F1": "1 Al at 1.81 Å and 2 Li at 1.92 Å", "F2": "1 Al at 1.84 Å, 2 Li at 1.90 Å and 2 In at 2.94 Å", "F3": "1 Al at 1.81 Å, 1 Li at 1.82 Å and 2 In at 2.73 and 3.22 Å"}, "shortest_distances_of_other_pairs_Å": {"Li–Li": 2.83, "Li–In": 3.24, "Li–Al": 3.42, "In–Al": 3.66}, "lowest_mixture_of_other_formulas": [{"formula": "Li3AlF6", "space_group": "C2/c", "share_of_atoms": 0.556, "formation_energy_eV_per_atom": -3.476, "structure_is_from": "the Materials Project"}, {"formula": "LiInF4", "space_group": "I4_1/a", "share_of_atoms": 0.2, "formation_energy_eV_per_atom": -2.953, "structure_is_from": "our own calculations"}, {"formula": "AlF3", "space_group": "R-3c", "share_of_atoms": 0.178, "formation_energy_eV_per_atom": -3.87, "structure_is_from": "the Materials Project"}, {"formula": "In", "share_of_atoms": 0.067}], "energy_above_that_mixture_meV_per_atom": 57}, "notes_on_the_results": {"notes": ["Through its 4 F, Li shares edges with 1 Li and 3 In, and corners with 4 Al. Through its 10 F, In shares faces with 2 Al, edges with 6 Li and 2 Al, and corners with 10 In. Through its 6 F, Al shares faces with 2 In, edges with 2 In, and corners with 8 Li.", "No moments survive from a start with parallel spins.", "The band gap is indirect, from the zone-boundary point k = (0.5, 0.5, 0) to the zone-boundary point k = (0, 0.5, 0.5). The least direct gap lies at the zone-boundary point k = (0, 0.5, 0.5). Here k is in the reciprocal axes of the conventional cell."]}, "run_times": {"relaxation_and_ground_state": ["The learned potential PET-MAD, first guess at the structure, which DFT may not use (10 atoms): 13 s on 4 vCPUs (Intel Xeon).", "r²SCAN single point (10 atoms, 4×4×4 k-mesh, spin-polarised): 15 s on 4 vCPUs (Intel Xeon).", "r²SCAN relaxation (10 atoms, 4×4×4 k-mesh, 6 steps): 11 s on 4 vCPUs (Intel Xeon).", "r²SCAN relaxation (10 atoms, 288 k-points, 2 steps): 6 s on 16 vCPUs (Intel Xeon).", "r²SCAN single point with band energies, 2 runs (10 atoms, 4×4×4 k-mesh): 11 s (bands at 96 k-points) and 12 s (bands at 48 k-points) on 4 vCPUs.", "Together these used 5.7 vCPU-minutes."]}}